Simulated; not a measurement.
{"formula": "Sr2Pd3InAs4", "space_group": "P-4m2", "property": "Bader charges", "method": {"name": "r²SCAN, with Bader's analysis of the density", "program": "our DFT code", "known_error": "In our tests on over 100 crystals, our DFT code's and VASP's mean charges of an element differed by 0.01 e in the median, and by about 0.3 e at most, in perchlorates, where our DFT code's match a calculation with all the electrons."}, "notes": ["Sites are numbered by element in the order of the structure's list, and are given only where an element's atoms differ by 0.05 e or more.", "A Bader charge is not an oxidation state: in a salt it's usually smaller, and in an alloy it also counts how the atoms share the space.", "Our own script averages the atoms' charges, and gives any maximum of the density on a bond between two like atoms of a non-metal or metalloid to those atoms.", "Electrons between the atoms, as in an electride, count as an atom's unless the density has a maximum there."], "structure": {"cell": {"a": 4.438, "c": 10.754}, "sites": [["Sr", "2g", 0, 0.5, 0.2666], ["Pd", "1a", 0, 0, 0], ["Pd", "2g", 0, 0.5, 0.615], ["In", "1b", 0.5, 0.5, 0], ["As", "1c", 0.5, 0.5, 0.5], ["As", "1d", 0, 0, 0.5], ["As", "2g", 0, 0.5, 0.8487]], "relaxed_in": "r²SCAN", "starting_structure": "a calculated one from the Alexandria database"}, "values": {"mean_charges_e": {"Sr": 1.44, "Pd": -0.44, "In": 0.6, "As": -0.54}, "charges_of_unlike_sites_e": {"As1": -0.29, "As2": -0.26, "As3": -0.8}, "mean_basin_volumes_Å3": {"Sr": 18.8, "Pd": 20.8, "In": 20.5, "As": 22.8}}, "ground_state": {"method": "r²SCAN", "program": "our DFT code", "energy_above_hull_meV_per_atom": 74, "magnetic_order": "none"}, "run_times": {"this_property": ["Our DFT code, r²SCAN single point with Bader charges (10 atoms, 432 k-points): 50 s on 4 vCPUs (AMD EPYC)."]}}